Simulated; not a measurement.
{"reaction": "InHMe2 → InHMe + Me", "what": "Loss of Me from hydridodimethylindium as a radical, in the gas", "ligands": {"Me": "methyl"}, "about": "Each species is calculated as one uncharged molecule in vacuum, in its lowest form found, whatever its form in a real solid, liquid or vapour. Molecules are chosen to fill series, and some have never been made.", "series": ["Loss of Me from MHMe2 as a radical, in the gas", "Loss of X from InHX2 as a radical, in the gas", "Loss of Me from InMe2Z as a radical, in the gas", "Loss of Me from InMeₙH₃₋ₙ as a radical, in the gas"], "method": {"program": "The DFT code, in Gaussian basis sets, with all electrons and scalar relativity (X2C).", "structures": "Shapes, conformers and spins were searched with the learned potential OrbMol-v2. The lowest few of each spin were then relaxed in PBE0-D3(BJ), which also gave the harmonic vibrations. That used x2c-TZVPPall on C and H, and the energies' basis on other atoms.", "energies": "Single points on those structures, each with a search for lower electronic states, in x2c-TZVPPall (quadruple zeta from K on) with added diffuse functions, and with no counterpoise correction. Open shells are unrestricted, and so is a singlet where that lowers it. Each species has the spin that is lowest in ωB97M-V, which is the main method. ωB97M(2) is a double hybrid.", "CCSD(T)": "On restricted Hartree–Fock orbitals, in x2c-TZVPPall, plus MP2's change on going to x2c-QZVPPall with added diffuse functions. Hf to Hg instead have cc-pwCVTZ-PP and cc-pwCVQZ-PP, with core potentials. The valence is correlated, with any shells just under it, and the rest is frozen. It isn't extrapolated to a complete basis.", "thermal_terms": "An ideal gas at 1 bar, of rigid rotors with PBE0-D3(BJ)'s unscaled harmonic vibrations. The entropy of modes under about 100 cm⁻¹ is damped by Grimme's formula. Only one conformer counts, so entropies and free energies of floppy molecules are rough. All the methods share these terms, and the spin–orbit shift.", "charges_and_bond_orders": "Intrinsic charges and spin populations come from the DFT code's own form of intrinsic atomic orbitals, and bond orders are Wiberg–Mayer indices in similar orbitals.", "spin_orbit_coupling": "Its shift is that of self-consistent two-component PBE0, in a triple-zeta basis with spin–orbit core potentials on heavy atoms. A light degenerate radical has its first-order lowering instead, and a free F, Cl or Br atom has its hydride's shift plus that lowering (an atom's from the DFT code's built-in PBE atom)."}, "check_against_measurements": "This reaction counts as unchecked, as the check had too few cases like it. On 36 measured main-group bond enthalpies (nearly all to H, halogens or alkyls, and none of them to Ga or In), ωB97M-V is off by a mean of 10 kJ/mol (3.1%), and passes the marks that were set beforehand.", "check_of_the_search": "Of 139 random reactions that were searched again, with 2.5 times the effort and other random starts, 0 of 263 species and 2 of 32 saddles came out over 4 kJ/mol lower. The largest fall in a barrier was 41 kJ/mol (13%). The reaction enthalpies moved by a mean of 0.1 kJ/mol (0.04%). That leaves out 1 whose repeat hadn't ended.", "products_less_reactants": {"enthalpy_at_298_K_kJ_per_mol": {"ωB97M-V": 271.1, "PBE0-D3(BJ)": 258.8, "r²SCAN-D4": 241.5, "ωB97M(2)": 272.0, "CCSD(T)": 267.1}, "agreement": "The 5 values agree on its sign. They span 31 kJ/mol, or 11% of ωB97M-V's.", "its_parts_kJ_per_mol": {"ωB97M-V electronic energy": 285.4, "spin–orbit shift": -0.1, "PBE0-D3(BJ) zero-point energy": -18.4, "heating to 298 K": 4.2}, "PBE0-D3(BJ)_entropy_at_298_K_J_per_mol_K": 149, "ωB97M-V_Gibbs_energy_at_1_bar_kJ_per_mol": {"298 K": 227, "500 K": 195, "700 K": 163}, "D3(BJ)_dispersion's_part_of_PBE0's_value_kJ_per_mol": 4.3}, "the_broken_bond_in_PBE0-D3(BJ)": {"ligand": "Me", "distances_Å": {"In–C": 2.159}, "bond_order": 0.87, "relaxed_force_constant_N_per_m": 190, "ligand's_intrinsic_charge_e": -0.33, "ligand's_Bader_charge_e": -0.4, "electronic_energy_to_part_the_unrelaxed_fragments_kJ_per_mol": 308, "their_relaxation_afterwards_kJ_per_mol": {"the rest": -1, "the ligand": -34}}, "ceilings_on_the_rate": {"method": "A rough ceiling, as no path was searched: the equilibrium constant, times the rate at which the two products would rejoin if every collision of hard spheres 5 Å across did so, and at most kT/h. A barrier to rejoining, a change of spin or the need to line up makes the real rate lower, perhaps by powers of ten. It's the forward rate alone, in the high-pressure limit, so a small molecule at a reactor's pressure can be far slower, and a surface far faster. The rates aren't checked against measurements, and an error of 10 kJ/mol changes one 8-fold at 300 °C. The methods share their entropies, whose error can be tenfold too, and isn't in the spread.", "200 °C": {"log10_of_the_rate_per_s": {"ωB97M-V": -12.0, "PBE0-D3(BJ)": -10.6, "r²SCAN-D4": -8.7, "ωB97M(2)": -12.1, "CCSD(T)": -11.5}, "spread_across_methods_in_powers_of_ten": 3.4, "in_ωB97M-V": {"set_by": "the products' parting", "ΔH_kJ_per_mol": 271, "log10_of_the_prefactor_of_exp(−ΔH/RT)_per_s": 18.0}}, "300 °C": {"log10_of_the_rate_per_s": {"ωB97M-V": -6.7, "PBE0-D3(BJ)": -5.6, "r²SCAN-D4": -4.0, "ωB97M(2)": -6.8, "CCSD(T)": -6.4}, "spread_across_methods_in_powers_of_ten": 2.8, "in_ωB97M-V": {"set_by": "the products' parting", "ΔH_kJ_per_mol": 271, "log10_of_the_prefactor_of_exp(−ΔH/RT)_per_s": 17.9}}, "400 °C": {"log10_of_the_rate_per_s": {"ωB97M-V": -3.1, "PBE0-D3(BJ)": -2.1, "r²SCAN-D4": -0.8, "ωB97M(2)": -3.1, "CCSD(T)": -2.7}, "spread_across_methods_in_powers_of_ten": 2.4, "in_ωB97M-V": {"set_by": "the products' parting", "ΔH_kJ_per_mol": 270, "log10_of_the_prefactor_of_exp(−ΔH/RT)_per_s": 17.9}}}, "species": [{"species": "InHMe2", "name": "hydridodimethylindium", "formula": "C2H7In", "spin": "singlet", "starts_relaxed": {"by the learned potential": 16, "by DFT, until clearly higher": 1}, "in_PBE0-D3(BJ)": {"bonds_to_the_centre": [{"ligand": "H", "count": 1, "distances_Å": {"In–H": 1.738}, "bond_order": 0.9, "relaxed_force_constant_N_per_m": 178, "ligand's_intrinsic_charge_e": -0.2}, {"ligand": "Me", "count": 2, "distances_Å": {"In–C": 2.158}, "bond_order": 0.87, "relaxed_force_constant_N_per_m": 190, "ligand's_intrinsic_charge_e": -0.33}], "angles_degrees": {"C–In–C": [120], "C–In–H": [119, 121]}, "centre's_charge_e": {"intrinsic": 0.86, "Bader": 1.19}, "dipole_moment_D": 0.58, "highest_filled_level_eV": -7.2, "orbital_gap_eV": 5.99, "zero_point_energy_kJ_per_mol": 199.5, "entropy_at_298_K_J_per_mol_K": 337, "strongest_harmonic_infrared_bands_[cm⁻¹,km/mol]": [[330, 43], [450, 137], [707, 136], [740, 63], [1764, 290]], "atoms_Å": "In 0.000 0.000 0.000; H -0.787 -0.810 -1.321; C -1.087 1.377 1.258; H -1.017 1.059 2.300; H -0.637 2.370 1.189; H -2.137 1.447 0.980; C 2.093 -0.374 0.373; H 2.431 0.105 1.291; H 2.689 0.008 -0.460; H 2.279 -1.447 0.442"}}, {"species": "InHMe", "name": "hydrido(methyl)indium", "formula": "CH4In", "spin": "doublet", "⟨S²⟩_in_ωB97M-V": 0.754, "starts_relaxed": {"by the learned potential": 24, "by DFT, until clearly higher": 3}, "in_PBE0-D3(BJ)": {"bonds_to_the_centre": [{"ligand": "H", "count": 1, "distances_Å": {"In–H": 1.77}, "bond_order": 0.91, "relaxed_force_constant_N_per_m": 152, "ligand's_intrinsic_charge_e": -0.19}, {"ligand": "Me", "count": 1, "distances_Å": {"In–C": 2.187}, "bond_order": 0.9, "relaxed_force_constant_N_per_m": 159, "ligand's_intrinsic_charge_e": -0.3}], "angles_degrees": {"C–In–H": [119]}, "centre's_charge_e": {"intrinsic": 0.49, "Bader": 0.74}, "centre's_intrinsic_spin_population": 0.75, "dipole_moment_D": 0.68, "highest_filled_level_eV": -5.13, "orbital_gap_eV": 2.77, "zero_point_energy_kJ_per_mol": 103.0, "entropy_at_298_K_J_per_mol_K": 292, "strongest_harmonic_infrared_bands_[cm⁻¹,km/mol]": [[394, 57], [461, 23], [715, 56], [1615, 373], [3046, 14]], "atoms_Å": "In 0.000 0.000 0.000; H -0.537 -1.581 0.586; C 0.576 0.229 -2.098; H -0.273 -0.056 -2.723; H 1.406 -0.449 -2.303; H 0.872 1.250 -2.327"}}, {"species": "Me", "name": "methyl radical", "formula": "CH3", "smiles": "[CH3]", "spin": "doublet", "⟨S²⟩_in_ωB97M-V": 0.753}], "run_times": ["search over shapes, conformers and spins, with the learned potential OrbMol-v2, 3 runs (4 to 10 atoms): 14 to 23 s each on 4 vCPUs (AMD EPYC).", "PBE0-D3(BJ) relaxations and vibrations, in the DFT code, 3 runs (4 to 10 atoms): 14 to 92 s each on 4 vCPUs (AMD EPYC, Intel Xeon).", "single points in four functionals, with PBE0's charges and bond orders, in the DFT code, 3 runs (4 to 10 atoms): 15 to 69 s each on 4 vCPUs (AMD EPYC).", "PBE0 single points without and with spin–orbit coupling, in the DFT code, 3 runs (4 to 10 atoms): 3 to 13 s each on 4 vCPUs (AMD EPYC).", "CCSD(T) in a triple-zeta basis, and MP2 in a quadruple-zeta one, in the DFT code, 2 runs (6 to 10 atoms): 22 to 32 s each on 8 vCPUs (AMD EPYC).", "CCSD(T) in a triple-zeta basis, and MP2 in a quadruple-zeta one, in the DFT code (4 atoms): 4 s on 4 vCPUs (AMD EPYC).", "PBE0-D3(BJ) single points of the two unrelaxed fragments, in the DFT code (6 atoms): 5 s on 4 vCPUs (AMD EPYC)."]}